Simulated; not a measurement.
{"material": "amorphous SiO₂/largely crystalline HfO₂ with an oxide layer of 75% Lu and 25% Ho", "family": "dipole layers between amorphous silica and largely crystalline hafnia", "design": {"dopant": "Ho", "codopant": "Lu", "share": 75}, "added_cations_1e14_per_cm2": {"Ho": 1.81, "Lu": 5.44}, "method": "Learned potentials made this structure. NEP89 quenched the two films, and PET-MAD relaxed them, and then, with every mass set to 25 u, melted the middle of the stack at 5000 K, held it at 3200 K for 4.5 ps, cooled it to 1400 K in 9 ps and then to 100 K, and relaxed it. r²SCAN in our DFT code at 500 eV (PAW, Γ point, dipole correction) then relaxed it for up to 12 steps, towards 0.12 eV/Å. Atoms tagged 0 stayed where the potentials put them, and those tagged 2 moved as one body. The undoped stacks' and crystalline oxides' values were calculated beforehand in our DFT code, with the same PAW files. A threshold shift is the vacuum step of a blank, which is the same stack with a layer of HfO₂, less this stack's. The learned potential is poor for open 4f shells, so it melted Y in place of Ho, and only the DFT relaxation tells the two apart. There Ho is trivalent, with its 4f electrons held in the core, so their levels are left out of the gap.", "check_against_measurements": "This method missed its check: for six elements, differences between mean shifts were 0.32 V off, where 0.25 was allowed and predicting no change gives 0.44. That supports a large change's direction, and not its size. The other quantities are unchecked. No measured shift was compared for Ho. No measured shift was compared for Lu.", "limits": "There is no silicon channel, gate metal or fixed charge, and the layer was put at the interface by hand. The potentials have no explicit long-range electrostatics. PET-MAD's energies favour large dipoles more than r²SCAN's do, so it probably exaggerates differences between layers. The slab's free faces can set its gap. The melt's height is fixed by an assumed volume for each oxide, which the added thickness mostly repeats.", "note": "This is one small glass. Its step scatters from glass to glass by 0.6 to 1.2 V, depending on the layer, so only the mean of many is a prediction. A state's shares are as our DFT code divides it among the atoms, and another division would give other shares.", "caution": "Some of these results are doubtful; see the notes after them.", "zero_of_the_shifts": "The blank only adds HfO₂ to HfO₂, which should shift nothing, yet its vacuum step lies 0.26 ± 0.05 V from that of the stack with no layer, for an unknown cause. So the zero of these shifts is unsure by about that much, and those from the blank were mostly more negative than the measured ones. This layer's mean shift is negative from the blank and positive from the stack with no layer, so the calculation doesn't show which way it moves a threshold.", "threshold_shift_of_all_cells_V": {"mean": -0.136, "standard_error": 0.077, "cells": 128, "mean_from_the_stack_with_no_layer": 0.129}, "r2SCAN": {"vacuum_step_hafnia_less_silica_eV": -1.209, "slab_gap_eV": 4.219, "highest_filled_state_shares": {"Si": 0.01, "O": 0.93, "Hf": 0.02, "Ho": 0.01, "Lu": 0.04}, "lowest_empty_state_shares": {"Si": 0.01, "O": 0.48, "Hf": 0.48, "Ho": 0.02, "Lu": 0.01}, "threshold_shift_V": -0.187, "largest_force_left_eV_per_angstrom": 0.079, "dopants": {"Ho": {"effective_coordination_number": 6.38, "oxygen_bond_angstrom": 2.295, "share_of_its_oxygens_on_Si": 0.21, "share_of_its_oxygens_on_Hf": 0.86}, "Lu": {"effective_coordination_number": 4.67, "oxygen_bond_angstrom": 2.171, "share_of_its_oxygens_on_Si": 0.4, "share_of_its_oxygens_on_Hf": 0.72}}, "Si_O_Si_bridges": 41, "oxygens_on_one_Si": 14, "O_O_bonds": 0}, "structure_from_the_learned_potentials": {"cell_angstrom": [10.5, 10.5, 29.0], "elements": "Si O O Si O O O O O O O O O O Si O O O O Si O Si O Si O O O Si O O Si O Si Si O O O O O Si O O Si Si Si Si Si O O O O O O Si Si O O O Si Si Si Si O O O O O O Si Si O O O O Hf O O Hf Hf O O Hf O O O O O Hf Hf O O Hf Hf O O Hf O O O O O Hf O O O Hf Hf Hf O O Hf O O O Hf O O O O O O O O Hf O Hf Hf Hf Hf O O O O O O O O Hf Hf Hf Hf O O O O O O O O Ho Lu Lu O O O O O Lu Lu O Ho Lu Lu O", "tags": "10011111001101001000000010101101100110010001010000011001001111001111100122122122222111111222112121112121222112121222112211221121211122121222111111111111111111111111", "positions_angstrom": [[5.745, 5.493, 9.878], [6.033, 1.217, 6.297], [3.886, 8.082, 8.613], [3.343, 3.609, 10.985], [5.066, 1.952, 14.866], [0.556, 6.395, 11.881], [9.85, 0.416, 10.021], [7.039, 4.69, 10.468], [4.447, 2.524, 8.024], [1.002, 2.716, 5.261], [6.754, 8.735, 12.339], [7.608, 2.4, 11.507], [8.086, 0.843, 7.983], [1.632, 7.814, 9.854], [3.244, 1.565, 8.554], [6.092, 9.52, 7.83], [4.045, 2.869, 12.243], [9.304, 9.105, 8.032], [6.905, 5.936, 6.026], [1.547, 9.244, 5.864], [5.449, 5.414, 8.276], [9.769, 4.477, 8.493], [0.288, 3.91, 7.393], [2.596, 6.413, 5.987], [10.021, 0.889, 12.699], [10.462, 9.365, 5.585], [7.81, 9.291, 10.031], [6.982, 0.121, 7.0], [6.028, 9.082, 17.141], [4.355, 4.823, 10.51], [2.14, 1.703, 5.875], [9.594, 4.23, 11.686], [5.723, 8.048, 15.892], [4.805, 9.402, 8.8], [7.857, 9.764, 5.931], [8.951, 3.364, 9.321], [2.405, 8.041, 12.528], [8.753, 5.523, 7.803], [1.642, 5.239, 5.389], [3.937, 3.1, 15.181], [5.622, 3.816, 6.125], [9.032, 7.354, 5.968], [8.516, 5.862, 6.239], [6.181, 9.933, 13.25], [4.952, 2.414, 6.473], [0.142, 0.093, 11.448], [9.152, 8.893, 6.397], [4.192, 6.049, 5.968], [2.104, 0.169, 5.323], [2.278, 7.878, 5.282], [9.487, 4.816, 5.378], [2.962, 2.402, 9.937], [0.042, 8.954, 11.635], [5.515, 5.344, 6.64], [2.284, 7.912, 8.365], [5.275, 9.464, 10.323], [2.138, 6.531, 7.542], [2.01, 1.713, 7.511], [8.764, 10.223, 9.071], [1.23, 7.865, 11.451], [0.444, 4.992, 11.108], [8.267, 3.628, 10.775], [3.814, 0.082, 8.391], [1.738, 9.137, 7.468], [0.255, 5.228, 9.544], [1.708, 0.437, 11.332], [6.15, 7.031, 10.325], [3.723, 3.069, 16.786], [6.558, 8.558, 10.73], [0.465, 4.179, 5.803], [3.65, 2.209, 5.526], [5.766, 9.237, 14.699], [7.28, 10.077, 23.673], [2.032, 3.066, 23.69], [4.675, 10.083, 18.623], [2.032, 10.07, 23.678], [4.476, 6.563, 23.739], [8.945, 7.936, 19.91], [5.904, 3.066, 22.199], [9.72, 3.07, 23.736], [7.28, 3.073, 23.667], [0.659, 10.071, 22.207], [9.721, 6.573, 23.73], [1.863, 5.636, 15.519], [8.561, 3.117, 19.271], [4.2, 7.498, 15.872], [3.308, 4.422, 19.02], [7.259, 4.596, 19.134], [1.526, 4.927, 19.545], [2.032, 6.573, 23.689], [4.476, 3.061, 23.734], [0.662, 3.072, 22.216], [1.761, 8.329, 19.25], [8.071, 0.574, 16.3], [10.045, 4.821, 21.921], [2.116, 0.794, 16.22], [2.068, 8.318, 21.727], [0.715, 9.896, 20.15], [5.954, 10.256, 20.092], [8.216, 4.439, 17.222], [7.316, 8.32, 21.722], [7.848, 5.094, 15.437], [10.043, 8.322, 21.915], [10.089, 7.817, 18.184], [2.071, 4.823, 21.734], [8.574, 8.321, 23.304], [3.324, 1.313, 23.312], [1.373, 1.198, 19.372], [5.657, 4.616, 17.914], [7.318, 4.828, 21.718], [4.593, 2.89, 18.632], [4.475, 10.063, 23.737], [7.689, 6.508, 19.535], [9.721, 10.071, 23.73], [8.571, 1.321, 23.301], [7.315, 1.322, 21.715], [10.005, 3.113, 15.54], [2.081, 6.649, 18.021], [10.044, 1.324, 21.917], [4.788, 1.314, 21.915], [2.618, 10.239, 14.52], [0.268, 4.779, 17.978], [4.794, 4.817, 21.924], [3.324, 8.313, 23.312], [6.01, 3.13, 20.062], [6.077, 0.545, 16.048], [8.572, 4.821, 23.304], [0.403, 6.546, 16.688], [5.906, 10.067, 22.204], [8.383, 9.576, 19.155], [1.619, 10.008, 17.847], [3.666, 8.553, 19.268], [2.068, 1.326, 21.727], [4.792, 8.315, 21.921], [2.448, 2.556, 14.611], [7.281, 6.572, 23.683], [6.028, 1.414, 17.922], [0.662, 6.572, 22.212], [5.91, 6.567, 22.209], [3.327, 4.814, 23.317], [9.886, 3.006, 17.637], [1.836, 4.177, 11.517], [0.638, 6.72, 20.175], [1.359, 2.212, 17.561], [9.71, 5.734, 15.136], [3.466, 1.231, 19.2], [0.852, 3.08, 20.067], [7.145, 0.609, 13.854], [0.223, 0.496, 15.64], [3.802, 5.501, 16.862], [2.461, 8.167, 14.602], [6.127, 2.463, 12.957], [5.022, 0.317, 12.601], [9.849, 1.142, 18.559], [0.69, 8.215, 15.736], [7.451, 3.581, 14.268], [4.077, 0.2, 16.711], [7.668, 1.108, 19.539], [9.145, 1.392, 14.496], [4.39, 4.578, 14.845], [9.758, 9.847, 17.214], [3.0, 0.924, 12.824], [0.8, 4.269, 14.391], [6.769, 6.836, 15.678]]}, "structure_after_r2SCAN": {"cell_angstrom": [10.5, 10.5, 29.0], "elements": "Si O O Si O O O O O O O O O O Si O O O O Si O Si O Si O O O Si O O Si O Si Si O O O O O Si O O Si Si Si Si Si O O O O O O Si Si O O O Si Si Si Si O O O O O O Si Si O O O O Hf O O Hf Hf O O Hf O O O O O Hf Hf O O Hf Hf O O Hf O O O O O Hf O O O Hf Hf Hf O O Hf O O O Hf O O O O O O O O Hf O Hf Hf Hf Hf O O O O O O O O Hf Hf Hf Hf O O O O O O O O Ho Lu Lu O O O O O Lu Lu O Ho Lu Lu O", "tags": "10011111001101001000000010101101100110010001010000011001001111001111100122122122222111111222112121112121222112121222112211221121211122121222111111111111111111111111", "positions_angstrom": [[5.747, 5.461, 9.873], [6.033, 1.217, 6.297], [3.886, 8.082, 8.613], [3.309, 3.636, 10.95], [4.899, 1.938, 14.743], [0.487, 6.417, 11.854], [9.831, 0.446, 9.989], [7.004, 4.609, 10.482], [4.447, 2.524, 8.024], [1.002, 2.716, 5.261], [6.669, 8.654, 12.324], [7.658, 2.309, 11.476], [8.086, 0.843, 7.983], [1.593, 7.812, 9.829], [3.244, 1.565, 8.554], [6.092, 9.52, 7.83], [3.991, 2.872, 12.196], [9.304, 9.105, 8.032], [6.905, 5.936, 6.026], [1.547, 9.244, 5.864], [5.449, 5.414, 8.276], [9.769, 4.477, 8.493], [0.288, 3.91, 7.393], [2.596, 6.413, 5.987], [10.152, 0.954, 12.632], [10.462, 9.365, 5.585], [7.823, 9.281, 10.046], [6.982, 0.121, 7.0], [5.77, 9.039, 17.058], [4.338, 4.837, 10.493], [2.14, 1.703, 5.875], [9.593, 4.214, 11.689], [5.457, 7.999, 15.827], [4.805, 9.402, 8.8], [7.857, 9.764, 5.931], [8.961, 3.358, 9.318], [2.367, 8.038, 12.47], [8.753, 5.523, 7.803], [1.642, 5.239, 5.389], [3.739, 3.074, 15.038], [5.622, 3.816, 6.125], [9.032, 7.354, 5.968], [8.516, 5.862, 6.239], [6.002, 9.838, 13.186], [4.952, 2.414, 6.473], [0.163, 0.092, 11.367], [9.152, 8.893, 6.397], [4.192, 6.049, 5.968], [2.104, 0.169, 5.323], [2.278, 7.878, 5.282], [9.487, 4.816, 5.378], [2.935, 2.428, 9.91], [-0.014, 8.965, 11.608], [5.515, 5.344, 6.64], [2.284, 7.912, 8.365], [5.295, 9.43, 10.309], [2.138, 6.531, 7.542], [2.01, 1.713, 7.511], [8.75, 10.222, 9.063], [1.178, 7.876, 11.414], [0.42, 5.014, 11.086], [8.27, 3.579, 10.776], [3.814, 0.082, 8.391], [1.738, 9.137, 7.468], [0.229, 5.258, 9.53], [1.733, 0.342, 11.153], [6.19, 6.987, 10.293], [3.421, 2.915, 16.627], [6.571, 8.513, 10.704], [0.465, 4.179, 5.803], [3.65, 2.209, 5.526], [5.499, 9.168, 14.612], [6.893, 9.98, 23.523], [1.645, 2.969, 23.54], [4.341, 9.983, 18.488], [1.645, 9.973, 23.528], [4.088, 6.466, 23.589], [8.637, 7.846, 19.738], [5.517, 2.969, 22.049], [9.332, 2.973, 23.586], [6.892, 2.976, 23.516], [0.272, 9.974, 22.056], [9.334, 6.476, 23.58], [1.568, 5.47, 15.454], [8.215, 3.02, 19.12], [3.94, 7.433, 15.852], [2.916, 4.289, 18.853], [6.918, 4.498, 18.975], [1.149, 4.838, 19.394], [1.645, 6.476, 23.539], [4.088, 2.964, 23.584], [0.274, 2.975, 22.065], [1.423, 8.244, 19.111], [7.839, 0.568, 16.229], [9.658, 4.724, 21.771], [1.891, 0.807, 16.143], [1.681, 8.221, 21.576], [0.361, 9.797, 20.002], [5.608, 10.16, 19.949], [7.818, 4.28, 17.039], [6.929, 8.223, 21.571], [7.52, 5.058, 15.293], [9.656, 8.225, 21.765], [9.804, 7.764, 18.021], [1.684, 4.726, 21.583], [8.187, 8.224, 23.153], [2.937, 1.216, 23.162], [1.035, 1.123, 19.257], [5.282, 4.562, 17.815], [6.931, 4.731, 21.567], [4.246, 2.807, 18.502], [4.088, 9.966, 23.587], [7.426, 6.391, 19.35], [9.334, 9.974, 23.579], [8.184, 1.224, 23.15], [6.928, 1.224, 21.565], [9.745, 3.017, 15.39], [1.756, 6.534, 17.926], [9.656, 1.227, 21.766], [4.401, 1.217, 21.765], [2.372, 10.251, 14.424], [-0.146, 4.714, 17.859], [4.406, 4.72, 21.774], [2.937, 8.216, 23.162], [5.658, 3.04, 19.924], [5.842, 0.51, 15.963], [8.184, 4.724, 23.154], [0.114, 6.459, 16.539], [5.519, 9.97, 22.054], [8.077, 9.491, 19.005], [1.332, 9.967, 17.726], [3.329, 8.454, 19.116], [1.681, 1.228, 21.577], [4.405, 8.218, 21.771], [2.262, 2.557, 14.413], [6.894, 6.475, 23.532], [5.722, 1.345, 17.808], [0.275, 6.474, 22.062], [5.523, 6.47, 22.059], [2.94, 4.717, 23.167], [9.542, 2.914, 17.487], [1.814, 4.21, 11.462], [0.254, 6.637, 20.028], [1.04, 2.186, 17.455], [9.395, 5.657, 15.043], [3.133, 1.139, 19.051], [0.48, 2.996, 19.933], [7.002, 0.498, 13.75], [0.005, 0.41, 15.55], [3.461, 5.418, 16.779], [2.28, 8.189, 14.541], [6.034, 2.354, 12.812], [4.86, 0.233, 12.523], [9.559, 1.061, 18.445], [0.482, 8.124, 15.616], [7.205, 3.608, 14.054], [3.817, 0.123, 16.569], [7.339, 1.007, 19.396], [9.012, 1.265, 14.36], [4.208, 4.573, 14.834], [9.513, 9.802, 17.116], [2.857, 0.933, 12.762], [0.498, 4.188, 14.235], [6.52, 6.82, 15.583]]}, "notes_on_the_results": {"known_limit": "Where our DFT code holds a lanthanide's 4f shell in the core, it uses pslibrary's PAW files with an added f projector. That projector was set by agreement with VASP, so a repeat in VASP isn't wholly independent. "}, "run_times": ["melt and quench of 2 cells with the learned potential PET-MAD, 64 runs (164 atoms): 2,231 to 6,120 s each on 4 vCPUs (AMD EPYC, Intel Xeon).", "r²SCAN relaxation in our DFT code, 128 runs (164 atoms): 119 to 1,340 s each on 16 vCPUs (AMD EPYC, Intel Xeon).", "HSE06 single point in our DFT code, 4 runs (164 atoms): 562 to 1,025 s each on 16 vCPUs (AMD EPYC, Intel Xeon)."]}